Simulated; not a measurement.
{"formula": "Mg4CdS5", "space_group": "I-4m2", "property": "point defect", "of": {"defect": "Cd vacancy"}, "method": {"name": "r²SCAN supercell at one k-point, searched from several starting structures in PBEsol, corrected for its size, and set against HSE06's band edges", "program": "VASP 6.6.1, with our DFT code for the band edges and the permittivity, and pydefect 0.10.1 for the correction", "known_error": "This sort of defect wasn't checked systematically, but donors' levels deeper than 0.1 eV were 0.4 eV from measured ones on average, and anion vacancies' 0.6 eV, and localised holes were up to 0.8 eV too deep; formation energies were 0.5 eV off for Schottky and Frenkel pairs, nearly all in halides, and a like calculation of neutral oxygen vacancies was 0.8 eV off."}, "notes": ["Charges from +4 to −2 were calculated, in a supercell of 90 atoms whose images lie 12.1 Å apart. There, at one mean-value k-point, away from Γ, VASP relaxed 45 defect structures with PBEsol, and then, with r²SCAN, the best at each charge that the defect held. A relaxation stops, often at its first step in the second functional, once it is predicted to gain under 4 meV more in the first or 8 meV in the second, and that gain is counted. One that runs out of steps may have up to 50 meV left. The size correction (after Kumagai and Oba) uses a static permittivity of 6.7 to 6.8 by axis.", "The remaining notes are on the crystal's structure and ground state.", "The gap in r²SCAN is typically 20 to 30% too narrow, by our tests."], "caution": "Some of these results are doubtful; see the notes after them.", "structure": {"cell": {"a": 4.037, "c": 28.479}, "sites": [["Mg", "4e", 0, 0, 0.2009], ["Mg", "4e", 0, 0, 0.3974], ["Cd", "2a", 0, 0, 0], ["S", "2c", 0, 0.5, 0.25], ["S", "4f", 0, 0.5, 0.054], ["S", "4f", 0, 0.5, 0.6518]], "relaxed_in": "r²SCAN", "starting_structure": "a calculated one, made by putting other elements into a structure from the Materials Project or the Crystallography Open Database and relaxing it with the learned potential PET-OMat"}, "values": {"host_band_gap_eV": 3.74, "stable_charges": [4, 3, 2, -1, -2], "transition_levels": [{"charges": "+4/+3", "above_valence_band_eV": 0.01, "below_conduction_band_eV": 3.73}, {"charges": "+3/+2", "above_valence_band_eV": 0.06, "below_conduction_band_eV": 3.67}, {"charges": "+2/-1", "above_valence_band_eV": null, "below_conduction_band_eV": null}, {"charges": "-1/-2", "above_valence_band_eV": 2.1, "below_conduction_band_eV": 1.64, "kind": "hole localised at the defect"}], "formation_energy_with_fermi_level_at_valence_band_top_eV": {"+4": 1.05, "+3": 1.06, "+2": 1.12, "+1": 2.38, "0": 3.11, "-1": 3.93, "-2": 6.04}, "formation_energy_with_fermi_level_in_mid_gap_eV": 2.06, "growth_for_these_energies": {"favours_the_defect": "most", "chemical_potentials_from_elements_at_0_K_eV": {"Cd": -1.62}, "in_equilibrium_with": ["the phases into which the crystal would decompose, in its place", "elemental S", "solid CdS from the Materials Project"]}, "opposite_growth": {"chemical_potentials_from_elements_at_0_K_eV": {"Cd": 0.0}, "in_equilibrium_with": ["the phases into which the crystal would decompose, in its place", "elemental Cd"], "adds_to_formation_energy_eV": 1.62}, "unpaired_electrons": {"+4": 0, "+3": 1, "+2": 0, "-1": 1, "-2": 0}, "capture_of_a_carrier": {"charge_before": -1, "captures": "electron", "zero_phonon_line_eV": 1.64, "relaxation_energy_eV": 0.6, "mean_phonon_energy_meV": 32, "huang_rhys_factor": 18.7, "classical_barrier_to_nonradiative_capture_eV": 0.44, "emission_peak_if_radiative_eV": 1.03, "emission_width_at_300_K_eV": 0.44}}, "ground_state": {"method": "r²SCAN", "program": "our DFT code", "energy_above_hull_meV_per_atom": 27, "magnetic_order": "none"}, "notes_on_the_results": {"notes": ["Aligned by the mean electrostatic potential, HSE06's valence-band top lies 0.43 eV below r²SCAN's, and its conduction-band bottom 0.06 eV above r²SCAN's, whose gap is 3.25 eV with the supercell's settings. Unless it is said below, a deep level stays put while those edges move, so its depth changes by that edge's shift.", "The level (+2/−1) isn't settled, since if the localised hole comes out too deep, it comes out too near the valence band. The crossing (+2/−2) doesn't depend on that, and lies 1.23 eV above the valence-band top. At the level (−1/−2) the hole is localised on a single S (one with 1 Cd and 2 Mg neighbours). Its energy is taken from the orbital that it empties, in the distorted cell with that orbital filled, since r²SCAN would spread it out, and moves with the valence-band top from r²SCAN to HSE06.", "At a charge of −2, its 4 nearest S (at first 2.54 Å away) move about 0.1 Å inwards. At a charge of +2, one S atom nearby moves 3.2 Å, into the empty site, and then has 3 S at 2.26 to 2.63 Å. At a charge of +3, with one unpaired electron and 81% of the atoms' spin on two S, one S atom nearby moves 2.7 Å, into the empty site, and then has 2 S at 2.09 Å. At a charge of +4, one S atom nearby moves 2.1 Å, into the empty site, and then has 2 S at 2.00 to 2.10 Å, while one other S atom moves 2.1 Å towards the site, and 4 atoms have between them formed 3 S–S bonds of 2.00 to 2.10 Å. At a charge of −1 the defect has the localised hole. 79% of its orbital is on one S. The S's 2 bonds to Mg, of 2.37 Å, lengthen by 0.11 Å, and its bond to Cd, of 2.47 Å, lengthens by 0.13 Å. The S moves 0.34 Å relative to those neighbours.", "At a charge of 0 it or the atoms near it can rearrange, but the best such structure that was found misses being stable by 0.11 eV where it comes nearest: one S atom nearby moves 1.3 Å towards the site, and then has 1 S at 2.13 Å, while one other S atom moves 0.7 Å.", "These energies put the crystal 27 meV per atom above its competing phases of other formulas, which is within the functional's error, so it is taken as level with them, which narrows the chemical potentials' range or fixes them.", "At a charge of −1 the defect can capture an electron from the conduction-band bottom, which frees 1.64 eV. The atoms then move, by 4.2 amu^½ Å in mass-weighted distance, and give 0.60 eV to phonons, so the emission peaks at 1.03 eV. Of that relaxation, 0.14 eV is the correction for the cell's size, mostly for the ions' polarisation beyond it. The motion and its forces are only those within the cell. By the forces that set off that motion, the phonons' mean energy is 32 meV, and so the Huang–Rhys factor is 19. That makes the band 0.33 eV wide at half its height in the cold, and 0.44 eV at 300 K. The two states' parabolas cross 0.44 eV up, which is the classical barrier to capture without light. Any error in HSE06's gap passes into these energies. Stiff modes rule the phonons' mean energy, so the Huang–Rhys factor is a lower bound. In our tests in GaN, this method's emission peaks were 0.15 to 0.9 eV too low.", "At a charge of 0 or above, the vacancy's holes can bond the anions around it in many ways. So further starting structures brought those anions together, or moved one towards the empty site. The most promising new structures, if any, were also relaxed in r²SCAN, and count where it finds them clearly lower. A still lower one isn't ruled out. That near the valence-band top, and at so high a charge, (+4/+3) and (+3/+2) may not lie in the gap at all, given the error of the correction for the cell's size.", "These numbers aren't settled, and are only for information. Counted from the valence-band top, the runs put the level (+2/−1) at 0.94 eV.", "With the Fermi level less than 0.72 eV below the conduction-band bottom its energy is below zero, so it would form until it had pushed the Fermi level back.", "The size correction reaches 3.1 eV, so the energy at a charge of +4 and +3 is less sure. The level (+4/+3) lies inside r²SCAN's own valence band, and would leave the gap if it moved with that edge to HSE06's. The level (+3/+2) lies inside r²SCAN's own valence band, and would leave the gap if it moved with that edge to HSE06's. The charge +3 is stable by only 0.03 eV, which is within this method's error, so it may not be stable at all. At a charge of +2 it has in effect become S on Cd's site beside a vacancy of S. No barrier to that change was calculated, so a plain vacancy may persist, with other levels. Only the nearest neighbours are listed, so longer bonds may be left out. HSE06 often makes so wide a gap too narrow, by a few tenths of an eV or, in the widest, by over 2 eV, so levels may lie further from one edge or both than is given, and one just inside the true gap may be missed. The edges' error also passes into the formation energies of charged states, and of those with a shallow or localised carrier.", "The remaining notes are on the crystal's structure and ground state.", "Another structure of this formula, one from Alexandria in space group P3m1, lies 6 meV per atom below the crystal."]}, "run_times": {"this_property": ["Our DFT code, r²SCAN single point (10 atoms, 49 k-points): 7 s on 4 vCPUs (AMD EPYC).", "Our DFT code, HSE06 single point (10 atoms, 25 k-points): 17 s on 16 vCPUs (AMD EPYC).", "Our DFT code, r²SCAN single point with band energies (10 atoms, 81 k-points, bands at 4 k-points): 8 s on 4 vCPUs (AMD EPYC).", "Our DFT code, r²SCAN DFPT Γ-point phonons, permittivity and Born charges with their ground state (10 atoms, 49 k-points, further k-points of its own for the field's response): 24 s on 16 vCPUs (AMD EPYC).", "pydefect, finite-size charge corrections, 49 runs: 2 to 7 s each on 4 vCPUs (AMD EPYC), summing to 2.1 min.", "Its runs, timed or not, include those on the perfect crystal, and any on an element, but not those behind its hull of competing phases."]}}